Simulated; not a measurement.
{"material": "amorphous Ta₅₉Nb₂₂Zr₁₀Ga₉ oxide", "family": "optical oxide films and glasses", "design": {"base": "Ta", "second": "Nb", "second_percent": 22, "third": "Zr", "third_percent": 10, "fourth": "Ga", "fourth_percent": 9}, "nominal_atomic_percent": {"Ga": 2.68, "Nb": 6.55, "O": 70.24, "Ta": 17.56, "Zr": 2.98}, "method": "One cell of this glass, which learned potentials quenched from the melt and DFT then relaxed. One cell's values scatter about the glass's. Springs kept the hot anions from pairing. So fast a quench leaves more disorder than a real glass has, and the composition may really crystallise or unmix. VASP then calculated the cells in r²SCAN+rVV10 at one k-point, without spin. A cell counts as relaxed if no force is over 0.15 eV/Å. A learned potential proposes how the ions follow a strain or a field, and directions in which it slides are pinned. That can leave one cell's modulus a fifth too high. The moduli are Voigt's averages, an upper bound. Neighbours are counted within 1.32 times the cation's usual distance to its three nearest anions, and their means are over the cations. The mean bond length averages each kind of bond's median. The formation energy is from the elements' crystals and molecules, whose runs had their own cutoff and k-meshes, with no correction. The electrons' responses are plain r²SCAN's. The spectrum is of independent electrons on a finer mesh, with the empty bands raised by HSE06's shift. Tauc's line is fitted where α is 30,000 to 200,000 per cm, and no gap is given where it ends well below the cells' lowest transitions. The index is at 633 nm, from ε∞ in a finite field, with that spectrum's dispersion.", "check_against_measurements": {"summary": "Against measurements on dense films and bulk glasses of oxides and oxynitrides, this method's mean error, and its root-mean-square error in a change, were: density 1% low and 5% (45 cases); Young's modulus 18% low and 21% (29 cases); index 1% high and 3% (34 cases); dielectric constant κ 3% low and 37% (76 cases); Tauc gap 13% low and 23% (31 cases, and 1 with no value). Over amorphous materials of all sorts, they were 1% high and 2% for 50 bond lengths, and 1% high and 13% for 53 coordination numbers. No formation energy or thermal conductivity was compared.", "properties": {"density": {"bar": "met", "least_change_taken_as_resolved": "12%"}, "Young's modulus": {"bar": "missed, with an error in a change of 21% (23% among films), against a bar of 11% and 64% for predicting no change", "least_change_taken_as_resolved": "26%"}, "refractive index": {"bar": "missed, with an error in a change of 4.1% among films, against a bar of 3.5% and 19% for predicting no change", "least_change_taken_as_resolved": "7%"}, "dielectric constant κ": {"bar": "missed, with an error in a change of 37% (45% among films), against a bar of 15% and 90% for predicting no change", "least_change_taken_as_resolved": "57%"}, "Tauc gap": {"bar": "missed, with an error in a change of 23%, against a bar of 9% and 39% for predicting no change", "least_change_taken_as_resolved": "26%"}, "mean bond length": {"bar": "missed, with an error in a change of 2.7% among films, against a bar of 2% and 22% for predicting no change", "least_change_taken_as_resolved": "4%"}, "mean coordination number": {"bar": "missed, with an error in a change of 13% (15% among films), against a bar of 10% and 69% for predicting no change", "least_change_taken_as_resolved": "17%"}}}, "atoms_in_the_cell": {"Ga": 3, "Nb": 6, "O": 68, "Ta": 17, "Zr": 3}, "density_g_per_cm3": 5.892, "youngs_modulus_gpa": 76.348, "mean_coordination": 5.414, "mean_bond_length_angstrom": 1.964, "formation_energy_ev_per_atom": -2.937, "static_dielectric_constant": 15.227, "refractive_index": 2.007, "tauc_gap_ev": 4.699, "bulk_modulus_gpa": 58.672, "shear_modulus_gpa": 29.751, "electronic_dielectric_constant": 3.865, "hse06_gap_between_levels_at_gamma_ev": 4.731, "failures": [], "structure_from_the_learned_potential": {"cubic_cell_side_angstrom": 11.426, "positions_angstrom": {"Ga": [[8.547, 5.641, 1.297], [6.765, 8.85, 5.899], [11.339, 2.8, 5.651]], "Nb": [[7.872, 8.355, 10.909], [8.682, 0.697, 4.996], [3.346, 2.314, 6.77], [2.749, 7.6, 3.856], [7.898, 3.091, 10.722], [1.963, 6.634, 9.035]], "O": [[5.464, 3.908, 2.365], [7.715, 8.921, 1.222], [5.761, 1.486, 3.131], [6.97, 7.902, 4.248], [6.693, 1.785, 0.844], [8.43, 4.41, 7.507], [8.561, 0.067, 7.242], [11.373, 3.641, 3.969], [8.265, 1.42, 3.298], [1.938, 2.444, 5.399], [8.32, 6.598, 11.181], [1.048, 6.505, 4.009], [1.618, 4.733, 1.797], [9.539, 2.169, 5.571], [3.841, 1.24, 0.495], [9.434, 1.698, 11.145], [7.314, 10.412, 4.968], [4.172, 9.114, 8.259], [3.545, 5.682, 3.538], [7.891, 4.139, 3.74], [2.365, 2.122, 8.35], [3.512, 7.264, 5.849], [8.483, 6.251, 5.687], [3.604, 9.321, 11.049], [11.1, 4.266, 6.74], [9.136, 4.229, 10.078], [10.123, 10.934, 4.796], [8.215, 8.731, 7.153], [4.512, 8.263, 3.479], [6.191, 7.303, 6.808], [0.395, 5.602, 8.981], [10.526, 11.264, 9.142], [10.164, 5.769, 2.108], [5.805, 10.838, 11.351], [2.427, 7.788, 1.979], [5.99, 10.333, 2.571], [9.073, 9.242, 9.764], [1.649, 7.266, 10.806], [1.888, 7.986, 7.819], [3.24, 5.379, 8.273], [4.027, 3.911, 6.35], [2.922, 2.723, 2.721], [3.968, 1.029, 5.315], [7.244, 6.438, 2.379], [1.176, 0.198, 4.02], [3.81, 0.032, 2.933], [10.791, 2.787, 8.837], [3.958, 6.903, 9.966], [6.772, 1.248, 5.79], [3.804, 0.125, 9.531], [7.494, 2.061, 9.115], [5.194, 7.744, 1.054], [6.269, 10.86, 8.527], [8.205, 3.806, 1.2], [2.008, 9.024, 4.852], [9.332, 6.512, 8.465], [3.704, 3.35, 10.249], [5.793, 5.317, 5.082], [6.027, 5.411, 8.306], [6.402, 4.191, 10.718], [4.885, 9.755, 5.792], [10.946, 9.648, 6.977], [6.287, 8.507, 9.975], [2.18, 10.673, 6.732], [3.894, 5.488, 0.577], [5.01, 1.75, 7.693], [1.17, 1.411, 10.814], [0.186, 1.038, 6.481]], "Ta": [[5.313, 0.487, 1.375], [10.842, 1.395, 10.019], [4.93, 9.986, 9.773], [6.739, 1.033, 7.744], [3.346, 7.593, 0.301], [10.239, 4.637, 8.327], [3.206, 9.106, 6.634], [7.31, 5.865, 4.278], [0.453, 10.871, 5.719], [3.635, 4.482, 2.191], [2.959, 1.649, 10.2], [9.404, 9.958, 7.969], [0.274, 5.156, 2.984], [6.188, 8.395, 2.488], [7.104, 2.828, 2.559], [7.793, 6.179, 7.493], [2.691, 1.266, 3.85]], "Zr": [[5.567, 11.309, 4.494], [4.657, 5.839, 6.723], [4.747, 5.025, 9.955]]}}, "structure_relaxed_by_dft": {"cubic_cell_side_angstrom": 11.362, "positions_angstrom": {"Ga": [[8.51, 5.615, 1.284], [6.706, 8.814, 5.899], [11.267, 2.755, 5.625]], "Nb": [[7.871, 8.323, 10.849], [8.648, 0.653, 4.941], [3.304, 2.26, 6.73], [2.717, 7.591, 3.856], [7.846, 3.039, 10.677], [1.923, 6.616, 8.999]], "O": [[5.458, 3.928, 2.37], [7.706, 8.872, 1.239], [5.722, 1.502, 3.117], [6.899, 7.843, 4.242], [6.677, 1.797, 0.835], [8.353, 4.416, 7.461], [8.51, 0.032, 7.178], [11.297, 3.601, 3.942], [8.232, 1.381, 3.252], [1.937, 2.436, 5.312], [8.31, 6.564, 11.098], [1.044, 6.468, 4.059], [1.612, 4.764, 1.802], [9.465, 2.123, 5.586], [3.847, 1.245, 0.466], [9.367, 1.645, 11.061], [7.294, 10.338, 4.943], [4.16, 9.022, 8.242], [3.541, 5.676, 3.567], [7.907, 4.1, 3.743], [2.295, 2.095, 8.296], [3.467, 7.252, 5.818], [8.469, 6.266, 5.658], [3.573, 9.301, 11.022], [11.034, 4.238, 6.701], [9.099, 4.179, 10.034], [10.084, 10.841, 4.709], [8.16, 8.627, 7.153], [4.461, 8.272, 3.469], [6.109, 7.28, 6.794], [0.375, 5.56, 8.965], [10.509, 11.185, 9.012], [10.086, 5.801, 2.163], [5.83, 10.779, 11.273], [2.366, 7.777, 1.995], [5.996, 10.287, 2.564], [9.083, 9.199, 9.721], [1.591, 7.265, 10.763], [1.831, 7.977, 7.783], [3.197, 5.368, 8.217], [4.001, 3.856, 6.322], [2.928, 2.729, 2.65], [3.932, 1.001, 5.252], [7.184, 6.399, 2.356], [1.173, 0.18, 3.921], [3.806, 0.028, 2.859], [10.734, 2.754, 8.777], [3.887, 6.896, 9.901], [6.723, 1.24, 5.721], [3.794, 0.111, 9.464], [7.416, 2.049, 9.056], [5.155, 7.712, 1.055], [6.237, 10.769, 8.465], [8.202, 3.778, 1.205], [1.931, 9.031, 4.854], [9.288, 6.5, 8.448], [3.679, 3.341, 10.176], [5.795, 5.257, 5.085], [5.966, 5.385, 8.256], [6.373, 4.185, 10.68], [4.846, 9.729, 5.793], [10.9, 9.527, 6.872], [6.274, 8.427, 9.925], [2.188, 10.664, 6.725], [3.873, 5.49, 0.57], [4.956, 1.692, 7.63], [1.163, 1.392, 10.791], [0.217, 0.981, 6.382]], "Ta": [[5.294, 0.485, 1.369], [10.798, 1.358, 9.951], [4.927, 9.915, 9.741], [6.707, 1.005, 7.673], [3.289, 7.57, 0.312], [10.161, 4.608, 8.291], [3.167, 9.069, 6.65], [7.3, 5.827, 4.263], [0.487, 10.738, 5.608], [3.62, 4.498, 2.188], [2.933, 1.632, 10.126], [9.396, 9.883, 7.91], [0.264, 5.146, 3.005], [6.177, 8.345, 2.47], [7.082, 2.823, 2.56], [7.743, 6.206, 7.455], [2.669, 1.272, 3.784]], "Zr": [[5.527, 11.241, 4.462], [4.604, 5.794, 6.679], [4.716, 5.015, 9.912]]}}, "run_times": ["melt and quench on the learned potential PET-MAD-S 1.6 (with VASP's single points, to correct its pressure), 6 runs (97 to 104 atoms): 8,147 to 10,231 s each on 4 vCPUs (AMD EPYC).", "r²SCAN+rVV10 relaxation in VASP, 6 runs (97 to 104 atoms): 655 to 2,256 s each on 16 vCPUs (AMD EPYC, Intel Xeon).", "r²SCAN response to a field in VASP, 4 runs (97 to 104 atoms): 1,702 to 5,662 s each on 16 vCPUs (AMD EPYC, Intel Xeon).", "r²SCAN+rVV10 force constants in VASP, 4 runs (97 to 104 atoms): 807 to 1,338 s each on 16 vCPUs (AMD EPYC, Intel Xeon).", "r²SCAN+rVV10 elastic constants in VASP, 6 runs (97 to 104 atoms): 1,536 to 2,713 s each on 16 vCPUs (AMD EPYC, Intel Xeon).", "HSE06 levels in VASP, 4 runs (97 to 104 atoms): 220 to 402 s each on 16 vCPUs (AMD EPYC).", "r²SCAN optical spectrum in VASP, 4 runs (97 to 104 atoms): 590 to 712 s each on 16 vCPUs (AMD EPYC, Intel Xeon).", "r²SCAN response to a field in VASP (again, by damped steps, as the Born charges had missed their sum rule), 2 runs (98 to 104 atoms): 3,016 to 5,823 s each on 16 vCPUs (AMD EPYC, Intel Xeon)."]}